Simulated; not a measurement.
{"material": "amorphous SiO₂/largely crystalline HfO₂ with an oxide layer of 75% Dy and 25% Sm", "family": "dipole layers between amorphous silica and largely crystalline hafnia", "design": {"dopant": "Dy", "codopant": "Sm", "share": 25}, "added_cations_1e14_per_cm2": {"Dy": 5.44, "Sm": 1.81}, "method": "Learned potentials made this structure. NEP89 quenched the two films, and PET-MAD relaxed them, and then, with every mass set to 25 u, melted the middle of the stack at 5000 K, held it at 3200 K for 4.5 ps, cooled it to 1400 K in 9 ps and then to 100 K, and relaxed it. r²SCAN in our DFT code at 500 eV (PAW, Γ point, dipole correction) then relaxed it for up to 12 steps, towards 0.12 eV/Å. Atoms tagged 0 stayed where the potentials put them, and those tagged 2 moved as one body. The undoped stacks' and crystalline oxides' values were calculated beforehand in our DFT code, with the same PAW files. A threshold shift is the vacuum step of a blank, which is the same stack with a layer of HfO₂, less this stack's. The learned potential is poor for open 4f shells, so it melted Y in place of Dy, and only the DFT relaxation tells the two apart. There Dy is trivalent, with its 4f electrons held in the core, so their levels are left out of the gap. The learned potential is poor for open 4f shells, so it melted Y in place of Sm, and only the DFT relaxation tells the two apart. There Sm is trivalent, with its 4f electrons held in the core, so their levels are left out of the gap.", "check_against_measurements": "This method missed its check: for six elements, differences between mean shifts were 0.32 V off, where 0.25 was allowed and predicting no change gives 0.44. That supports a large change's direction, and not its size. The other quantities are unchecked. Measured with Dy alone, in other stacks: about −0.25 V from a 1 nm cap, of which an unknown share reached the interface (Van Elshocht et al., Journal of Vacuum Science and Technology B 27, 209, 2009). No measured shift was compared for Sm.", "limits": "There is no silicon channel, gate metal or fixed charge, and the layer was put at the interface by hand. The potentials have no explicit long-range electrostatics. PET-MAD's energies favour large dipoles more than r²SCAN's do, so it probably exaggerates differences between layers. The slab's free faces can set its gap. The melt's height is fixed by an assumed volume for each oxide, which the added thickness mostly repeats.", "note": "This is one small glass. Its step scatters from glass to glass by 0.6 to 1.2 V, depending on the layer, so only the mean of many is a prediction. A state's shares are as our DFT code divides it among the atoms, and another division would give other shares.", "caution": "Some of these results are doubtful; see the notes after them.", "zero_of_the_shifts": "The blank only adds HfO₂ to HfO₂, which should shift nothing, yet its vacuum step lies 0.26 ± 0.05 V from that of the stack with no layer, for an unknown cause. So the zero of these shifts is unsure by about that much, and those from the blank were mostly more negative than the measured ones.", "threshold_shift_of_all_cells_V": {"mean": -0.396, "standard_error": 0.062, "cells": 128, "mean_from_the_stack_with_no_layer": -0.131}, "r2SCAN": {"vacuum_step_hafnia_less_silica_eV": -0.605, "slab_gap_eV": 4.228, "highest_filled_state_shares": {"O": 0.96, "Si": 0.0, "Hf": 0.03, "Dy": 0.01, "Sm": 0.01}, "lowest_empty_state_shares": {"O": 0.39, "Si": 0.0, "Hf": 0.61, "Dy": 0.0, "Sm": 0.0}, "threshold_shift_V": -0.54, "largest_force_left_eV_per_angstrom": 0.131, "dopants": {"Dy": {"effective_coordination_number": 5.62, "oxygen_bond_angstrom": 2.273, "share_of_its_oxygens_on_Si": 0.37, "share_of_its_oxygens_on_Hf": 0.74}, "Sm": {"effective_coordination_number": 5.63, "oxygen_bond_angstrom": 2.355, "share_of_its_oxygens_on_Si": 0.42, "share_of_its_oxygens_on_Hf": 0.67}}, "Si_O_Si_bridges": 41, "oxygens_on_one_Si": 14, "O_O_bonds": 0}, "structure_from_the_learned_potentials": {"cell_angstrom": [10.5, 10.5, 29.0], "elements": "O O O O O O O O O Si O O Si Si O Si Si Si O O O O O O O Si O O O O O Si O O O O O O O O O O Si Si Si O Si O O O Si O O O Si Si O O Si Si Si O Si O Si Si O O Si O Si Si O Hf O O Hf Hf Hf O O Hf Hf O O O O Hf O O O O Hf Hf Hf Hf Hf O O O O Hf Hf O O O Hf O Hf O O O Hf Hf O O Hf O O Hf O Hf O O O Hf Hf O O O O O O Hf O O O O O O O O O O Dy O O O O Dy O O Dy Dy Sm O O O O Sm O Dy O Dy", "tags": "01101110110101000101001000100111001000011100110111111101000100000100111121112212122111121122111111222112222212221121222222121221111122122212111111111111111111111111", "positions_angstrom": [[2.528, 2.356, 7.9], [2.351, 9.513, 13.409], [9.562, 0.405, 10.74], [9.384, 2.866, 5.627], [1.372, 2.168, 10.213], [0.493, 3.991, 11.816], [8.696, 8.438, 10.573], [5.701, 1.542, 8.285], [4.479, 2.246, 10.602], [2.279, 8.285, 9.898], [9.777, 0.232, 5.896], [9.376, 5.2, 10.055], [1.121, 2.605, 8.673], [9.679, 0.58, 12.353], [4.651, 5.591, 5.357], [5.046, 5.304, 8.511], [5.757, 1.38, 6.672], [9.758, 9.502, 9.928], [10.267, 6.33, 7.712], [0.53, 1.529, 12.7], [6.161, 8.542, 8.014], [0.676, 4.146, 8.517], [8.22, 9.316, 15.942], [8.3, 8.687, 6.345], [2.06, 7.514, 8.497], [2.782, 2.344, 6.281], [3.254, 9.504, 15.706], [6.246, 7.569, 5.571], [6.214, 5.723, 7.479], [2.558, 7.472, 11.257], [0.832, 9.059, 10.192], [9.582, 4.847, 11.65], [2.756, 3.814, 5.593], [6.211, 10.37, 6.198], [7.102, 2.219, 10.507], [10.495, 1.789, 7.832], [9.468, 9.701, 8.351], [2.093, 6.323, 6.188], [4.251, 1.66, 6.059], [3.701, 9.048, 9.436], [8.295, 3.942, 12.172], [5.975, 8.83, 10.562], [6.706, 8.83, 6.517], [8.045, 3.649, 6.213], [3.275, 8.563, 14.375], [4.304, 4.663, 12.001], [3.29, 5.213, 6.176], [9.955, 9.729, 13.12], [8.352, 1.474, 12.863], [4.846, 6.672, 9.456], [4.38, 3.077, 12.015], [5.662, 4.061, 9.299], [3.755, 1.688, 15.784], [6.8, 6.781, 11.741], [1.117, 7.121, 7.226], [7.369, 2.587, 12.084], [1.428, 1.684, 5.632], [7.371, 4.934, 5.385], [9.78, 4.975, 8.478], [1.349, 2.619, 11.773], [6.162, 5.963, 5.874], [6.855, 2.518, 6.236], [9.676, 9.382, 6.78], [8.59, 4.231, 7.653], [10.389, 1.69, 6.2], [5.164, 8.335, 9.267], [3.717, 4.89, 7.706], [0.492, 8.458, 6.535], [5.247, 1.248, 16.262], [5.855, 2.687, 12.748], [5.748, 2.467, 9.616], [7.286, 8.275, 11.445], [3.527, 8.925, 23.643], [3.448, 3.392, 17.235], [2.47, 7.127, 14.32], [7.161, 4.718, 15.77], [1.778, 2.524, 23.213], [1.779, 7.773, 23.211], [1.793, 6.151, 16.116], [7.03, 6.484, 23.579], [5.223, 0.277, 17.666], [3.527, 5.109, 22.112], [5.278, 7.772, 23.211], [0.17, 0.344, 15.738], [8.65, 0.219, 17.849], [3.553, 5.282, 20.057], [0.336, 4.77, 15.756], [0.032, 10.359, 22.112], [3.297, 7.758, 19.429], [8.606, 8.069, 18.453], [0.026, 3.674, 23.636], [5.277, 9.239, 21.823], [1.655, 0.953, 19.3], [5.316, 1.392, 19.55], [5.118, 6.459, 19.524], [6.725, 8.898, 14.644], [7.155, 3.97, 17.606], [1.819, 2.234, 17.576], [0.029, 6.485, 23.579], [3.53, 1.234, 23.585], [1.779, 3.988, 21.821], [7.093, 9.296, 17.912], [3.775, 8.933, 17.794], [8.781, 9.243, 21.819], [1.781, 1.262, 21.631], [8.782, 6.514, 21.625], [8.778, 2.522, 23.206], [0.029, 8.926, 23.637], [8.783, 1.355, 19.488], [7.026, 3.673, 23.632], [5.275, 1.26, 21.625], [7.03, 1.233, 23.576], [8.8, 6.405, 19.487], [1.909, 6.317, 19.42], [5.278, 6.511, 21.628], [7.02, 5.621, 19.993], [5.277, 2.523, 23.206], [8.778, 3.991, 21.818], [8.784, 1.263, 21.623], [0.028, 5.108, 22.111], [1.781, 6.51, 21.628], [7.029, 10.357, 22.11], [7.085, 2.572, 19.3], [3.528, 3.676, 23.639], [10.494, 10.454, 19.972], [7.028, 5.108, 22.111], [3.528, 10.358, 22.117], [0.055, 5.476, 19.959], [2.095, 4.881, 17.922], [5.664, 8.286, 18.95], [0.908, 7.142, 17.817], [4.083, 2.789, 19.03], [1.781, 9.237, 21.819], [8.78, 7.775, 23.207], [7.017, 10.497, 19.892], [3.528, 6.483, 23.583], [0.029, 1.234, 23.583], [5.276, 3.99, 21.817], [3.568, 0.234, 19.942], [7.029, 8.924, 23.636], [5.666, 2.689, 16.875], [1.916, 9.899, 17.999], [5.771, 8.484, 16.49], [7.172, 7.023, 14.677], [10.375, 8.988, 17.054], [3.481, 4.804, 15.735], [4.764, 8.127, 13.858], [8.776, 5.196, 17.948], [10.482, 2.406, 19.45], [1.995, 0.734, 14.798], [2.84, 2.57, 12.516], [8.739, 2.715, 17.073], [8.96, 5.79, 14.929], [4.643, 6.716, 11.941], [0.66, 7.926, 13.086], [0.057, 7.458, 15.263], [7.292, 9.228, 12.741], [6.318, 0.585, 15.263], [5.506, 5.31, 17.88], [5.338, 6.176, 15.862], [9.76, 6.077, 12.696], [0.094, 3.797, 17.782], [3.507, 7.186, 16.877], [8.645, 1.035, 15.731]]}, "structure_after_r2SCAN": {"cell_angstrom": [10.5, 10.5, 29.0], "elements": "O O O O O O O O O Si O O Si Si O Si Si Si O O O O O O O Si O O O O O Si O O O O O O O O O O Si Si Si O Si O O O Si O O O Si Si O O Si Si Si O Si O Si Si O O Si O Si Si O Hf O O Hf Hf Hf O O Hf Hf O O O O Hf O O O O Hf Hf Hf Hf Hf O O O O Hf Hf O O O Hf O Hf O O O Hf Hf O O Hf O O Hf O Hf O O O Hf Hf O O O O O O Hf O O O O O O O O O O Dy O O O O Dy O O Dy Dy Sm O O O O Sm O Dy O Dy", "tags": "01101110110101000101001000100111001000011100110111111101000100000100111121112212122111121122111111222112222212221121222222121221111122122212111111111111111111111111", "positions_angstrom": [[2.528, 2.356, 7.9], [2.328, 9.352, 13.304], [9.507, 0.319, 10.726], [9.384, 2.866, 5.627], [1.346, 2.121, 10.194], [0.449, 3.936, 11.766], [8.798, 8.285, 10.462], [5.701, 1.542, 8.285], [4.439, 2.22, 10.583], [2.296, 8.28, 9.891], [9.777, 0.232, 5.896], [9.332, 5.15, 10.034], [1.121, 2.605, 8.673], [9.626, 0.547, 12.324], [4.651, 5.591, 5.357], [5.046, 5.304, 8.511], [5.757, 1.38, 6.672], [9.788, 9.45, 9.903], [10.267, 6.33, 7.712], [0.457, 1.486, 12.649], [6.161, 8.542, 8.014], [0.676, 4.146, 8.517], [8.269, 8.746, 15.669], [8.3, 8.687, 6.345], [2.06, 7.514, 8.497], [2.782, 2.344, 6.281], [3.439, 9.174, 15.512], [6.246, 7.569, 5.571], [6.214, 5.723, 7.479], [2.568, 7.386, 11.182], [0.872, 9.083, 10.183], [9.52, 4.758, 11.618], [2.756, 3.814, 5.593], [6.211, 10.37, 6.198], [7.062, 2.179, 10.494], [10.495, 1.789, 7.832], [9.468, 9.701, 8.351], [2.093, 6.323, 6.188], [4.251, 1.66, 6.059], [3.704, 9.072, 9.438], [8.255, 3.843, 12.159], [6.03, 8.818, 10.508], [6.706, 8.83, 6.517], [8.045, 3.649, 6.213], [3.313, 8.347, 14.128], [4.304, 4.565, 12.077], [3.29, 5.213, 6.176], [9.857, 9.77, 13.218], [8.275, 1.381, 12.825], [4.798, 6.692, 9.391], [4.33, 2.979, 12.038], [5.629, 4.061, 9.319], [4.02, 1.386, 15.398], [6.809, 6.595, 11.371], [1.117, 7.121, 7.226], [7.309, 2.509, 12.08], [1.428, 1.684, 5.632], [7.371, 4.934, 5.385], [9.78, 4.975, 8.478], [1.305, 2.566, 11.761], [6.162, 5.963, 5.874], [6.855, 2.518, 6.236], [9.676, 9.382, 6.78], [8.59, 4.231, 7.653], [10.389, 1.69, 6.2], [5.157, 8.354, 9.254], [3.717, 4.89, 7.706], [0.492, 8.458, 6.535], [5.378, 0.767, 15.995], [5.804, 2.566, 12.751], [5.714, 2.459, 9.62], [7.345, 8.088, 11.256], [3.641, 8.256, 23.136], [3.571, 3.006, 16.856], [2.541, 6.891, 14.086], [7.129, 4.184, 15.53], [1.892, 1.855, 22.706], [1.893, 7.104, 22.703], [1.775, 5.785, 15.769], [7.144, 5.815, 23.072], [5.299, -0.294, 17.305], [3.641, 4.44, 21.605], [5.392, 7.103, 22.704], [0.234, -0.148, 15.714], [8.688, -0.313, 17.492], [3.642, 4.61, 19.568], [0.373, 4.368, 15.345], [0.146, 9.69, 21.605], [3.427, 7.148, 19.135], [8.678, 7.595, 18.211], [0.14, 3.005, 23.129], [5.391, 8.57, 21.316], [1.9, 0.544, 18.867], [5.405, 0.902, 19.076], [5.163, 5.861, 19.076], [6.752, 8.433, 14.406], [7.223, 3.528, 17.407], [1.879, 1.827, 16.817], [0.143, 5.816, 23.072], [3.643, 0.565, 23.078], [1.893, 3.319, 21.314], [7.159, 8.755, 17.601], [3.892, 8.457, 17.558], [8.894, 8.574, 21.312], [1.894, 0.593, 21.124], [8.895, 5.845, 21.118], [8.892, 1.853, 22.699], [0.143, 8.257, 23.13], [8.923, 0.904, 19.026], [7.139, 3.004, 23.125], [5.389, 0.591, 21.118], [7.143, 0.564, 23.069], [8.986, 5.844, 18.987], [2.005, 5.747, 19.017], [5.392, 5.842, 21.12], [7.171, 4.943, 19.326], [5.39, 1.854, 22.699], [8.892, 3.322, 21.311], [8.898, 0.594, 21.116], [0.142, 4.439, 21.604], [1.895, 5.841, 21.12], [7.142, 9.688, 21.603], [7.163, 2.083, 19.104], [3.642, 3.006, 23.132], [10.625, 9.881, 19.432], [7.141, 4.439, 21.604], [3.642, 9.688, 21.609], [0.148, 4.761, 19.467], [2.136, 4.395, 17.488], [5.784, 7.665, 18.599], [0.848, 6.644, 17.628], [3.689, 1.902, 18.696], [1.895, 8.568, 21.312], [8.894, 7.106, 22.7], [7.058, 9.95, 19.419], [3.642, 5.814, 23.076], [0.142, 0.564, 23.076], [5.39, 3.32, 21.309], [3.771, -0.54, 19.469], [7.143, 8.255, 23.129], [5.748, 2.069, 16.929], [2.064, 9.479, 17.616], [5.783, 7.946, 16.185], [7.107, 6.533, 14.27], [10.461, 8.641, 17.077], [3.425, 4.303, 15.299], [4.783, 7.975, 13.522], [8.9, 4.811, 17.316], [10.706, 1.855, 18.982], [2.062, 0.449, 14.915], [2.787, 2.496, 12.483], [8.757, 2.158, 16.942], [8.942, 5.447, 14.88], [4.651, 6.583, 11.766], [0.546, 7.826, 13.028], [0.129, 7.098, 15.152], [7.437, 8.94, 12.604], [6.46, 0.151, 15.001], [5.312, 4.573, 17.473], [5.286, 5.645, 15.423], [9.666, 5.973, 12.653], [0.192, 3.291, 17.316], [3.47, 6.695, 16.633], [8.747, 0.47, 15.405]]}, "notes_on_the_results": {"known_limit": "Where our DFT code holds a lanthanide's 4f shell in the core, it uses pslibrary's PAW files with an added f projector. That projector was set by agreement with VASP, so a repeat in VASP isn't wholly independent. "}, "run_times": ["melt and quench of 2 cells with the learned potential PET-MAD, 64 runs (164 atoms): 2,102 to 5,793 s each on 4 vCPUs (AMD EPYC, Intel Xeon).", "r²SCAN relaxation in our DFT code, 128 runs (164 atoms): 162 to 1,256 s each on 16 vCPUs (AMD EPYC, Intel Xeon).", "HSE06 single point in our DFT code, 4 runs (164 atoms): 432 to 1,277 s each on 16 vCPUs (AMD EPYC, Intel Xeon)."]}